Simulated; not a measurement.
{"formula": "K2Ni3PdF12", "space_group": "R-3m", "property": "relaxed structure and formation energy", "method": {"name": "r²SCAN+U (U = 2.4 eV on Ni)", "program": "dft", "known_error": "On oxides and halides with a U in our tests, it missed measured formation enthalpies by 0.03 eV per atom and volumes by 1% on average. Its competing phases and elements may have used any of our builds. Put on one zero, their energies agreed within 0.13 meV per atom in nine of ten, but about one magnetic run in fifty ended in another state."}, "notes": ["A learned potential took the relaxation's first steps, and DFT finished it. No distortion of lower symmetry was looked for, except any that an order of spins or orbitals brings, so the crystal may be unstable against one.", "The hull is built from a list of measured and predicted phases of these elements, in the same method. Most of those were relaxed by a learned potential and then loosely by DFT, which in a few left the potential's cell as it was.", "The energies of the metals with a U, and of O₂, F₂ and Cl₂, each have a shift that is fitted to measured formation enthalpies.", "In our tests on fluorides of Cr and Co, the method favoured the metal's higher valence by about 0.2 eV per metal atom, which bears on the energy above the hull.", "A label such as F1 counts that element's sites, in the structure's order.", "The formation energy is relative to bcc K, Ni's fitted energy, fcc Pd (ferromagnetic in r²SCAN, unlike the real metal; the moments lower that metal by about 10 meV per Pd atom) and F₂'s fitted energy.", "Our list of phases has no other structure of this formula, so none was compared.", "In our tests on five chlorides and bromides, the gap in r²SCAN with a U was up to 1.5 eV too narrow. We have tested no fluoride, whose gap may be several eV too narrow.", "r²SCAN+U can choose the wrong magnetic order, or give one to a crystal that really has none."], "caution": "Some of these results are doubtful; see the notes after them.", "values": {"formation_energy_eV_per_atom": -2.254, "energy_above_hull_meV_per_atom": 75, "band_gap_eV": 0.94, "gap_is_direct": false, "least_direct_gap_eV": 0.95, "density_g_per_cm3": 3.63, "volume_Å3_per_atom": 14.97, "magnetic_order": "ferrimagnetic", "kind_of_order_is_decided_in_this_method": false, "net_moment_μB_per_formula_unit": 2.0, "dimensions_of_bonding": 3, "is_polar": false, "nearest_neighbours_Å": {"Pd–F": 1.92, "Ni–F": 1.96, "K–F": 2.77}, "neighbours": {"K": "9 F (3 at 2.77, 3 at 3.31 and 3 at 3.42 Å) [6 more F at 3.61 Å]", "Ni": "6 F (4 at 1.96 and 2 at 2.04 Å) [NiF₆ octahedron, angles 84 to 96°]", "Pd": "6 F at 1.92 Å [PdF₆ octahedron, angles 87 to 93°]", "F1": "1 Pd at 1.92 Å, 1 Ni at 2.04 Å (Pd–F–Ni 135°) and 1 K at 3.42 Å", "F2": "2 Ni at 1.96 Å (132° apart) and 2 K at 2.77 and 3.31 Å"}, "shortest_distances_of_other_pairs_Å": {"K–K": 3.53, "Ni–Ni": 3.58, "Ni–Pd": 3.67, "K–Ni": 3.99}, "lowest_mixture_of_other_formulas": [{"formula": "NiF2", "space_group": "P4_2/mnm", "share_of_atoms": 0.5, "formation_energy_eV_per_atom": -2.309, "structure_is_from": "the Materials Project"}, {"formula": "K2PdF6", "space_group": "P-3m1", "share_of_atoms": 0.5, "formation_energy_eV_per_atom": -2.349, "structure_is_from": "the Materials Project"}], "energy_above_that_mixture_meV_per_atom": 75}, "structure": {"cell": {"a": 7.158, "c": 18.211}, "sites": [["K", "6c", 0, 0, 0.4032], ["Ni", "9d", 0.5, 0, 0.5], ["Pd", "3a", 0, 0, 0], ["F", "18h", 0.1305, 0.8695, 0.9429], ["F", "18h", 0.1357, 0.8643, 0.1923]], "relaxed_in": "r²SCAN+U (U = 2.4 eV on Ni)", "before_relaxation": {"source": "a calculated one from the Alexandria database", "space_group": "R-3m", "cell": {"a": 7.221, "c": 18.462}, "sites": [["K", "6c", 0, 0, 0.4002], ["Ni", "9d", 0.5, 0, 0.5], ["Pd", "3a", 0, 0, 0], ["F", "18h", 0.1322, 0.8678, 0.9436], ["F", "18h", 0.1356, 0.8644, 0.1928]]}}, "notes_on_the_results": {"notes": ["Through its 6 F, Ni shares corners with 4 Ni (Ni–F–Ni 132°) and 2 Pd. Through its 6 F, Pd shares corners with 6 Ni. That count leaves out K.", "The magnetic order is undecided, since the lowest states are too close to rank with confidence.", "Occupations of the d shells' natural orbitals, out of 1 for each spin, with U = 2.4 eV on Ni: Ni, majority 1.00 × 4, 0.98 and minority 1.00 × 2, 0.99, 0.13, 0.09.", "The band gap is indirect, from the zone-boundary point k = (0, 0, 1.5) to the zone-boundary point k = (0.5, 0, 0.5). Both edges of the gap belong to the majority spin. The least direct gap within one spin lies at the zone-boundary point k = (0, 0, 1.5). Here k is in the reciprocal axes of the conventional cell."]}, "run_times": {"relaxation_and_ground_state": ["The learned potential PET-OMat, first guess at the structure, which DFT may not use (18 atoms): 17 s on 4 vCPUs (Intel Xeon).", "r²SCAN+U single point, 3 runs (18 atoms): from 15 s (4×4×4 k-mesh, light settings) to 32 s (50 k-points, spin-polarised) on 4 vCPUs (Intel Xeon), summing to 75 s.", "r²SCAN+U single point, 10 runs (spin-polarised): from 6 s (18 atoms, 162 k-points) to 76 s (36 atoms, 81 k-points) on 16 vCPUs, summing to 5.8 min.", "r²SCAN+U relaxation (18 atoms, 4×4×4 k-mesh, spin-polarised, 5 steps): 12 s on 16 vCPUs (Intel Xeon).", "r²SCAN+U single point with band energies, 3 runs (18 atoms, 162 k-points, spin-polarised): from 27 s (bands at 19 k-points) to 50 s (bands at 79 k-points) on 16 vCPUs (Intel Xeon), summing to 1.9 min.", "Together these used 2.2 vCPU-hours."]}}